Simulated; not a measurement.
{"conductor": "Ni2Al3 (D513)", "space_group": "P-3m1 (164)", "shape": "a free-standing wire along [2-1-10]", "atoms_in_the_bare_cut's_repeat": "Al3Ni2", "nominal_diameter_nm_at_r²SCAN's_lattice": 0.46, "series": ["The wires of Ni2Al3 (D513) along [2-1-10]"], "about": "The ballistic conductance counts the channels that are open along the current, with the atoms at rest. It's the most that this perfect periodic structure could pass, with ideal contacts, and isn't a resistivity: a real line conducts far less once it's longer than a mean free path, and roughness can scatter its surface's states most.", "method": "Plane-wave PAW DFT in VASP, in r²SCAN, PBEsol and RPBE, at 450 eV, with the datasets Al and Ni, about 11 Å of vacuum and no dipole correction. The structure is r²SCAN's, and in PBEsol and RPBE it's scaled evenly to that method's own bulk volume, without being relaxed again. The self-consistent run, which gives the work function, has a Gaussian smearing of 0.06 eV, and k-points that span 60 Å or more. In its fixed potential we took the bands and their slopes at 80 k-points in r²SCAN, on a mesh that is 9 times as fine near the Fermi level. Our own script then continued each level linearly across its cell of that mesh, found the chemical potential at 300 K, and averaged the number of open channels over the electrons' energies. The bulk's values are calculated likewise, along the same direction. The nominal diameter and cross-section are those of a cylinder that holds the conductor's atoms at the bulk's mean volume for an atom. The excess energy is at 0 K, over as much of the bulk crystal as its atoms make. 1 fΩ m² is 10⁻¹⁵ Ω m², and one quantum is 77.5 µS.", "structure_found_by": "Of the round cuts of about this diameter through the crystal, we took the one that breaks the fewest bonds for its girth and keeps near the formula, by a count of bonds and not by DFT. It keeps r²SCAN's bulk lattice along its axis, in the shortest repeat. PBEsol relaxed all its atoms, both as cut and from a shaken start with no symmetry. The shaken one ended no lower, to within 4 meV, so r²SCAN then relaxed the other. Longer repeats and other packings weren't searched, so it needn't be the lowest form, and a real wire might reconstruct or break up. r²SCAN's relaxation has 0.1 eV of smearing, and k-points that span 80 Å or more. With those it also tried a start with parallel moments and one with mixed signs. No moment of 0.1 μB stayed that lowers the cell by 3 meV, so the final runs start with no spin. r²SCAN was also searched again with its final run's settings, from parallel and mixed moments, and the lowest settled state is taken if it's over 3 meV lower, in that method alone and with no further relaxation.", "tests": "Our sums gave free electrons' exact conductance within 1% in one, two and three dimensions, but they can miscount at a node or a small gap, usually upwards, unless the mesh there is very fine. Several metals' bulk conductances are within about 1% of those that a second code, our DFT code, gave by another method, and CoSi's and CuAl2's within 3%. A finer mesh moved most tested bulks' by at most about 1%. In six wires, of Cu, Ru, Mo, NiAl, CoSi and NbAs, a cutoff of 600 eV, 5 Å more vacuum or denser k-points in the self-consistent run moved r²SCAN's conductance by at most 1.3%, its excess energy by 0.2% and its work function by 0.09 eV (2%). Two other settings matter more. ", "lab_check": "The conductance hasn't been checked against measurements. The work functions missed our check, on 24 clean faces of ten elements, in films of 1.5 nm or more, against Derry, Kern and Worth's recommended values (as arXiv:1902.07811 quotes them). On average r²SCAN's were 0.28 eV (5.9%) off, PBEsol's 0.20 eV (4.2%) and RPBE's 0.41 eV (8.7%), mostly too low, where our mark was 5%. Their changes between faces were 38 to 43% off, against a mark of 35%, though about 89% had the right sign.", "results": {"r²SCAN": {"ballistic_conductance_along": {"[2-1-10]": {"in_quanta_of_2e2_over_h": 3.0, "per_area_of_the_cross_section_per_fOhm_m2": 1.38, "the_bulk's_per_fOhm_m2": 0.569, "over_the_bulk's": 2.42, "quanta_with_the_chemical_potential_shifted_by_eV": {"-0.2": 2.97, "-0.1": 2.99, "+0.1": 3.0, "+0.2": 3.18}, "conductivity_over_the_bulk's_if_all_states_had_one_lifetime": 2.74}}, "density_of_states_at_the_chemical_potential_per_eV_and_atom_of_the_conductor": 0.375, "the_bulk's_density_of_states": 0.245, "work_function_eV": 4.05, "excess_energy_eV_per_atom": 1.57, "excess_energy_per_nominal_surface_J_m2": 2.16}, "PBEsol": {"lengths_scaled_by": 1.0001, "ballistic_conductance_along": {"[2-1-10]": {"in_quanta_of_2e2_over_h": 3.0, "per_area_of_the_cross_section_per_fOhm_m2": 1.38, "the_bulk's_per_fOhm_m2": 0.596, "over_the_bulk's": 2.31, "quanta_with_the_chemical_potential_shifted_by_eV": {"-0.2": 2.96, "-0.1": 3.0, "+0.1": 3.01, "+0.2": 3.3}, "conductivity_over_the_bulk's_if_all_states_had_one_lifetime": 2.64}}, "density_of_states_at_the_chemical_potential_per_eV_and_atom_of_the_conductor": 0.397, "the_bulk's_density_of_states": 0.273, "work_function_eV": 4.01, "excess_energy_eV_per_atom": 1.567, "excess_energy_per_nominal_surface_J_m2": 2.16}, "RPBE": {"lengths_scaled_by": 1.017, "ballistic_conductance_along": {"[2-1-10]": {"in_quanta_of_2e2_over_h": 3.0, "per_area_of_the_cross_section_per_fOhm_m2": 1.33, "the_bulk's_per_fOhm_m2": 0.576, "over_the_bulk's": 2.31, "quanta_with_the_chemical_potential_shifted_by_eV": {"-0.2": 2.96, "-0.1": 3.0, "+0.1": 2.99, "+0.2": 3.03}, "conductivity_over_the_bulk's_if_all_states_had_one_lifetime": 2.64}}, "density_of_states_at_the_chemical_potential_per_eV_and_atom_of_the_conductor": 0.415, "the_bulk's_density_of_states": 0.286, "work_function_eV": 3.94, "excess_energy_eV_per_atom": 1.313, "excess_energy_per_nominal_surface_J_m2": 1.75}}, "agreement_on_the_conductance_per_area": {"[2-1-10]": {"range_across_methods_as_percent_of_their_mean": 3, "it_is": "above the bulk's in every method"}}, "inside_the_wire": {"about": "In r²SCAN. The shares of the conductance along [2-1-10] weigh each state by its projections on the atoms' spheres, which favour d orbitals.", "a_bond_joins_atoms_of_the_ideal_cut_within_A": 2.91, "percent_of_the_bulk's_bonds_lost": 50, "mean_change_in_a_bond's_length_percent": -2.4, "widest_distance_across_between_nuclei_A": 3.4, "percent_of_atoms_that_lost_a_bond": 100, "percent_of_the_conductance_on_those": 100}, "structure_in_r²SCAN": {"repeat_A": [[4.0005, 0.0, 0.0]], "currents'_directions": {"[2-1-10]": [1.0, 0.0, 0.0]}, "atoms_A": [["Ni", 2.0, 3.621, 5.813], ["Al", 0.0, 2.297, 6.137], ["Ni", 0.0, 4.265, 7.232], ["Al", 0.0, 4.517, 4.868], ["Al", 2.0, 3.926, 8.21]]}, "run_times": ["r²SCAN relaxation of a bulk crystal, in VASP, 2 runs (5 atoms): 68 to 247 s each on 16 vCPUs (AMD EPYC).", "r²SCAN bands of a bulk crystal, in VASP (5 atoms): 416 s on 32 vCPUs (AMD EPYC).", "PBEsol relaxation of a bulk crystal, in VASP, 2 runs (5 atoms): 26 to 65 s each on 16 vCPUs (Intel Xeon).", "PBEsol bands of a bulk crystal, in VASP (5 atoms): 139 s on 32 vCPUs (AMD EPYC).", "RPBE relaxation of a bulk crystal, in VASP, 2 runs (5 atoms): 31 to 54 s each on 16 vCPUs (AMD EPYC).", "RPBE bands of a bulk crystal, in VASP (5 atoms): 192 s on 32 vCPUs (AMD EPYC).", "PBEsol relaxation of a wire, in VASP, 2 runs (5 atoms): 74 to 78 s each on 16 vCPUs (AMD EPYC).", "r²SCAN relaxation of a wire, in VASP (5 atoms): 206 s on 16 vCPUs (AMD EPYC).", "r²SCAN single point of a wire, in VASP, 4 runs (5 atoms): 114 to 364 s each on 16 vCPUs (AMD EPYC, Intel Xeon).", "r²SCAN bands of a wire, in VASP (5 atoms): 252 s on 16 vCPUs (AMD EPYC).", "r²SCAN single point of a bulk crystal, in VASP (5 atoms): 537 s on 16 vCPUs (AMD EPYC).", "PBEsol bands of a wire, in VASP (5 atoms): 107 s on 16 vCPUs (AMD EPYC).", "PBEsol single point of a bulk crystal, in VASP (5 atoms): 163 s on 16 vCPUs (AMD EPYC).", "RPBE bands of a wire, in VASP (5 atoms): 139 s on 16 vCPUs (AMD EPYC).", "RPBE single point of a bulk crystal, in VASP (5 atoms): 246 s on 16 vCPUs (Intel Xeon)."]}